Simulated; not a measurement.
{"formula": "PbAlO(BO3)", "space_group": "Pnma", "property": "surface energy and band edges", "of": {"face": "(0 0 1)", "termination": "O, with Pb at 0.31 Å, B at 1.15 Å, 2 O at 1.74 Å, O at 2.33 Å and 2 Al at 3.22 Å beneath it as cut"}, "method": {"name": "r²SCAN on a slab, with HSE06 for the band edges that are marked so", "program": "dft", "known_error": "In our tests on ten faces, ionisation energies were on average 0.4 eV off in HSE06 and 0.8 in r²SCAN, and up to 1.1 and 1.7 too low (MgO), and seven faces' affinities 0.3 and 0.4 eV off on average, and up to 0.9 and 1.2; the surface energy is untested."}, "notes": ["The band edges are the crystal's own, and leave out the face's states in the gap.", "The cut isn't flat, but goes round some atoms.", "The cut breaks 9.9 Al–O (2.01 Å) and 5.0 Pb–O (2.35 Å) bonds per nm², for the two new faces together.", "The slab is bare and stoichiometric. A learned potential (PET-OMat) chose its cut and starting positions, from which r²SCAN relaxed it, with its middle held. A reconstruction may have been missed.", "The remaining notes are on the crystal's structure and ground state.", "The gap in r²SCAN is typically 20 to 30% too narrow, by our tests.", "With spin–orbit coupling a gap in r²SCAN is usually too narrow, so it needn't be nearer the real one than the gap without."], "caution": "Some of these results are doubtful; see the notes after them.", "structure": {"cell": {"a": 7.026, "b": 5.747, "c": 8.044}, "sites": [["Pb", "4c", 0.0688, 0.25, 0.362], ["Al", "4a", 0, 0, 0], ["B", "4c", 0.271, 0.25, 0.7571], ["O", "4c", 0.1642, 0.25, 0.9005], ["O", "4c", 0.4022, 0.25, 0.3888], ["O", "8d", 0.1729, 0.5437, 0.1842]], "relaxed_in": "r²SCAN", "starting_structure": "a measured one from the Crystallography Open Database", "slab": {"atoms": 84, "thickness_A": 24.1, "surface_cell": {"a": 5.75, "b": 7.03, "gamma": 90.0}}}, "values": {"surface_energy_J_per_m2": 1.16, "ionisation_energy_eV": 7.29, "electron_affinity_eV": 3.87, "ionisation_energy_hse06_eV": 7.68, "electron_affinity_hse06_eV": 3.64, "gap_at_face_eV": 2.06, "filled_surface_states_above_valence_top_eV": 1.37, "tensile_surface_stress_averaged_over_directions_N_per_m": -0.5, "outer_atoms_move_out_from_slab_middle_A": {"O": 0.11}}, "ground_state": {"method": "r²SCAN", "program": "dft", "energy_above_hull_meV_per_atom": 0, "magnetic_order": "none"}, "notes_on_the_results": {"notes": ["Relaxing moves O atoms by up to 2.1 Å, so the values are of a face that has rearranged, and may no longer end as it was cut.", "The values leave out spin–orbit coupling, which takes the crystal's gap from 3.43 to 3.24 eV, and can move both band edges."]}, "run_times": {"this_property": ["The learned potential PET-OMat, first guess at the structure, which DFT may not use (28 atoms): 13 s on 4 vCPUs (AMD EPYC).", "The learned potential PET-OMat, screening and relaxations of candidate slabs, 4 runs: from 1.7 min (at most 128 atoms, 1 face) to 12 min (at most 128 atoms, 12 faces) on 16 vCPUs, summing to 21 min.", "r²SCAN relaxation in a fixed cell, 6 runs (cell with vacuum): from 17 s (56 atoms, 6 k-points, 8 steps) to 36 s (84 atoms, 9 k-points, 7 steps) on 16 vCPUs (AMD EPYC), summing to 2.9 min.", "r²SCAN single point, 7 runs (cell with vacuum): from 13 s (56 atoms, 6 k-points) to 31 s (84 atoms, 12 k-points) on 16 vCPUs (AMD EPYC), summing to 2.7 min.", "r²SCAN single point, 5 runs: from 13 s (28 atoms, 36 k-points) to 34 s (56 atoms, 6 k-points, cell with vacuum) on 4 vCPUs (AMD EPYC), summing to 1.9 min.", "r²SCAN single point with band energies, 3 runs (84 atoms, cell with vacuum): from 43 s to 79 s (both of those: 12 k-points, bands at 22 k-points) on 16 vCPUs (AMD EPYC), summing to 3.0 min.", "r²SCAN single point with band energies, 2 runs (28 atoms, bands at 1 k-point): 11 s (16 k-points) and 12 s (36 k-points) on 4 vCPUs (AMD EPYC).", "HSE06 single point with band energies (28 atoms, 16 k-points, bands at 2 k-points): 17 s on 16 vCPUs (AMD EPYC).", "HSE06 single point, 3 runs (56 atoms, 6 k-points, cell with vacuum): 62 to 96 s each on 16 vCPUs (AMD EPYC), summing to 4.1 min.", "Together these used 9.1 vCPU-hours.", "These runs were for 3 cuts of its faces together."]}}